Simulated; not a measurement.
{"formula": "Na2Ga2GeO6", "space_group": "C2/m", "property": "spin–orbit splittings at the band edges", "method": {"name": "r²SCAN with spin–orbit coupling", "program": "dft", "known_error": "In our tests on 11 semiconductors with no atom heavier than tellurium, r²SCAN's split-off energies were typically 5% under the measured ones (in Carrier and Wei, arXiv:cond-mat/0403409), while its gaps are usually too narrow, and its spin splittings have had only one test against measurement (Sakano et al., arXiv:1205.3005)."}, "notes": ["The bands, and so the gap, were made self-consistent with spin–orbit coupling, with no atom moved.", "The crystal has an inversion, which with time reversal keeps every level twofold, so no band's spins are split.", "Coordinates of k are in the reciprocal axes of the conventional cell.", "The remaining notes are on the crystal's structure and ground state.", "The gap in r²SCAN is typically 20 to 30% too narrow, by our tests."], "values": {"r²SCAN_gap_without_the_coupling_eV": 4.07, "r²SCAN_gap_with_the_coupling_eV": 4.07, "valence_top_at": "zone-boundary point k = (0, 1, 0)", "conduction_bottom_at": "Γ", "valence_spin_splitting_meV": 0, "valence_spin_splitting_coefficient_α_eV_Å": 0, "conduction_spin_splitting_meV": 0, "conduction_spin_splitting_coefficient_α_eV_Å": 0}, "structure": {"cell": {"a": 5.074, "b": 8.725, "c": 5.719, "beta": 107.57}, "sites": [["Na", "4g", 0, 0.1696, 0], ["Ga", "4h", 0, 0.3344, 0.5], ["Ge", "2c", 0, 0, 0.5], ["O", "4i", 0.254, 0, 0.3145], ["O", "8j", 0.222, 0.1626, 0.6887]], "relaxed_in": "r²SCAN", "starting_structure": "a calculated one from the Alexandria database"}, "ground_state": {"method": "r²SCAN", "program": "dft", "energy_above_hull_meV_per_atom": 12, "magnetic_order": "none"}, "notes_on_the_results": {"notes": ["Without the coupling, neither edge is a threefold level that lies clear of the other bands, so no split-off energy is given."]}, "run_times": {"this_property": ["r²SCAN+SOC single point with band energies (11 atoms, 84 k-points, with a search for the band edges over many further k-points): 15 s on 16 vCPUs (Intel Xeon)."]}}